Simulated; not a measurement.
{"property": "core-level binding energies and their shifts (XPS)", "surface": "amorphous InGaZnO₄ with 6.9 OH per nm²", "species": "What this step leaves on the surface.", "step": "Co-reactant's ligand exchange, on amorphous InGaZnO₄ with 6.9 OH per nm²: first Sn(NMe₂)₄ binds at O–H and loses NMe₂ as HNMe₂; and in this step H₂O replaces the grafted group's NMe₂ with OH, releasing HNMe₂", "equation": "O–Sn(NMe₂)₃* + H₂O → O–Sn(NMe₂)₂(OH)* + HNMe₂", "notation": "A star marks what is bound to the surface. The atoms before a grafted atom count the surface's hydrogens that its ligands have taken, and it may be bonded to more. NMe₂ is dimethylamido.", "molecules": ["Sn(NMe₂)₄, tetrakis(dimethylamido)tin (TDMASn)", "H₂O, water", "HNMe₂, dimethylamine"], "structure_from": "r²SCAN+rVV10 in our DFT code relaxed it, after a search with a learned potential. In that functional the step's energy is -0.44 eV, where a negative one is downhill. That doesn't show that the step occurs, and the product may have lower forms.", "series": ["Core levels after a step on several surfaces: first Sn(NMe₂)₄ binds at X–H and loses NMe₂ as HNMe₂; and in this step H₂O replaces the grafted group's NMe₂ with OH, releasing HNMe₂, changing the surface", "Core levels after a step on amorphous InGaZnO₄ with 6.9 OH per nm²: first M(NMe₂)₄ binds at O–H and loses NMe₂ as HNMe₂; and in this step H₂O replaces the grafted group's NMe₂ with OH, releasing HNMe₂, changing the central atom M", "Core levels after a step on amorphous InGaZnO₄ with 6.9 OH per nm²: first SnL₄ binds at O–H and loses L as HL; and in this step H₂O replaces the grafted group's L with OH, releasing HL, changing the ligand L", "Core levels after a step on amorphous InGaZnO₄ with 6.9 OH per nm²: first a precursor of Sn binds at O–H and loses NMe₂ as HNMe₂; and in this step H₂O replaces the grafted group's NMe₂ with OH, releasing HNMe₂, changing the rest of the precursor"], "slab": "The slab was cut from a glass that the learned potential PET-MAD-S 1.6 quenched from the melt, and that r²SCAN+rVV10 relaxed to zero stress. Its lower part is held, and carries three split water molecules. That potential placed the water, and annealed the slab, and r²SCAN+rVV10 then chose among several forms. Here its cell has 56 O, 12 Zn, 12 In, 12 Ga, 26 H, Sn, 4 C and 2 N in all, on 1.16 nm², which makes 0.86 of the added species per nm². This is one patch of 1.2 nm² of one glass, whose sites differ from each other and from other patches'. The clean face is metastable, as a rearranged form of a slab of 105 atoms lies about 0.4 eV lower in r²SCAN+rVV10.", "definition": "A binding energy is the energy that takes one electron out of that atom's core shell, with the other electrons relaxed and the nuclei held, as in the main line of an X-ray photoelectron spectrum (XPS). It counts from the clean face's vacuum level, with the substrate's own lines held where they are on the clean face, as spectra are aligned in practice. A measured spectrum counts from the sample's Fermi level, and so lies several eV lower, so it's the distances between the lines here, the substrate's included, that compare with one. A shift is this line less the other, so that a positive one is a higher binding energy. Its initial-state part is the change in the depth of the shell's Kohn–Sham level without a hole, and its final-state part is the rest, which is negative where the hole is better screened. Satellites, multiplets and vibrations are left out.", "method": "Plane-wave PAW DFT in VASP 6.6.1, in r²SCAN, HSE06 and PBEsol, all on that one structure, with a cutoff of 450 eV, real-space projectors, Gaussian smearing of 0.05 eV, the Γ point, and the Coulomb kernel cut off across the vacuum. The PAW files are O, Zn, In_d, Ga_d, H, Sn_d, C and N_GW. Each energy is the difference of two self-consistent total energies, with and without the hole (ΔSCF). The hole is spherical and has no spin, and the rest of the core is frozen. The runs have no spin. The electron leaves the slab. Our own classical correction turns the thin slab, with a hole in every cell, into a thick solid with one hole. It treats the hole as a charge in a layered dielectric (after Komsa and Pasquarello, Phys. Rev. Lett. 110, 095505, 2013), whose permittivity is the slab's own answer to a field in r²SCAN. With a hole the bands' fillings are held, with few or no empty bands, so VASP's warnings of too few bands and of their order are expected. The energy is minimised until a step gains under 3 meV, or for at most 16 steps (twice, if those still gain over 30), in PBEsol from the ground state's orbitals, and then in each other functional from the last one's. That aims at the state which grows out of the ground state, though where the hole pulls an empty level down, electrons can drift into it. Charges are Bader's, from critic2, and count the hole's own. They're only a rough guide to a shift, since a hole makes its atom's basin swell, and the border between two atoms of one element moves easily. So a species' gain of Bader electrons overstates what the hole draws from the slab, most of all where its atom is bonded to the surface. A bond here is a distance within about 0.4 Å of the sum of two covalent radii.", "scale": "The calculation gives only differences, so each functional is made to match one measured line of each element, which no shift depends on: Sn 3d5/2 at 484.9 eV from the Fermi level in white tin (as given by the X-Ray Data Booklet), with HSE06 made to match r²SCAN on SnMe4 gas instead; N 1s at 405.52 eV in NH3 gas (as given by Jana and Herbert, 2023); O 1s at 539.9 eV in H2O gas (as given by Ozaki et al., 2016); C 1s at 290.84 eV in CH4 gas (as given by Wang and Chong, 2025); Ga 2p3/2 at 1116.4 eV from the Fermi level in gallium (as given by the X-Ray Data Booklet), with HSE06 made to match r²SCAN on GaMe3 gas instead; In 3d5/2 at 443.9 eV from the Fermi level in indium (as given by the X-Ray Data Booklet), with HSE06 made to match r²SCAN on InMe3 gas instead; Zn 2p3/2 at 1021.8 eV from the Fermi level in zinc (as given by the X-Ray Data Booklet), with HSE06 made to match r²SCAN on ZnMe2 gas instead. ", "known_errors": "Our lab check was on OH, water and small molecules on oxides, half of them on TiO₂. r²SCAN missed 14 measured shifts between two lines of one element in one sample by 0.30 eV on average, or 11% of their mean size (HSE06 by 0.31 eV and PBEsol by 0.29 eV), and by 1.1 at most, and had the right sign in 14 of the 14 of 0.2 eV or more. It missed 4 distances between lines of unlike elements by 0.34 eV on average, or 0.16% (HSE06 by 0.26 eV and PBEsol by 0.53 eV), and by 0.5 at most. That met our own marks. It had no case like this one, with such a species on this sort of substrate, so these values' errors may be larger. The scale of Sn, Ga, In and Zn is set in a metallic crystal, and carries over to other materials less well. On such scales r²SCAN's binding energies of gases were off from measurements by -0.1 to +0.1 eV for Sn, -1.2 to -0.3 eV for Ti, -1.1 to -0.3 eV for Cr, +0.3 to +0.4 eV for Fe and +0.2 to +0.9 eV for Co (at most 0.3%), and no other element was tested. A distance between such a line and another element's has that error too, and shifts between like compounds should be surer. On the molecules by which we chose the PAW files, r²SCAN's shifts differed on average from those of all-electron PySCF, whose whole core relaxes, by 0.03 eV for Sn (1%; 5 molecules; 0.17 eV in the final-state part alone), 0.04 eV for N (1%; 8 molecules; 0.02 eV in the final-state part alone), 0.03 eV for O (2%; 8 molecules; 0.05 eV in the final-state part alone), 0.05 eV for C (1%; 10 molecules; 0.03 eV in the final-state part alone), 0.04 eV for Ga (2%; 4 molecules; 0.29 eV in the final-state part alone), 0.04 eV for In (2%; 3 molecules; 0.08 eV in the final-state part alone) and 0.14 eV for Zn (6%; 3 molecules; 0.29 eV in the final-state part alone). In tests on a few insulators and semiconductors, a line moved by 0.03 eV on average and 0.16 at most with the holes twice as far apart, at the same coverage (21 holes, in PBEsol); by 0.03 eV on average and 0.10 at most with a thicker slab (9 holes, in PBEsol); by 0.01 eV on average and 0.08 at most with a finer k-mesh (15 holes, in PBEsol); by 0.03 eV on average and 0.13 at most with a cutoff of 600 eV and exact projectors (9 holes, in r²SCAN). Between our thin slabs of one compound, the distance of the substrate's own lines from each other varies by up to about 0.4 eV (0.7 in SrTiO₃). No shift of a surface species from a free molecule was checked against measurements, and such a one also has the error of the face's vacuum level. The lines are for this coverage, and include the field of the species in the other cells. In three PBEsol tests outside metals, a quarter of the coverage moved a line by 0.14 to 0.37 eV, or 14 to 27% of the species' change to the vacuum level. A line also depends on its structure: bonds 0.02 Å shorter moved one molecule's Hf 4f by 0.22 eV.", "not_calculated": "The lines of 1 further sort of atom in or beside the species.", "substrate": {"about": "Its own lines are of a hole on one atom near the clean slab's middle, which is only 5 Å under its outermost atoms, moved by their initial-state shifts to the mean of that element's atoms there.", "binding_energy_eV": {"In 3d5/2": {"r²SCAN": 448.97, "HSE06": 449.05, "PBEsol": 448.82}, "Ga 2p3/2": {"r²SCAN": 1121.72, "HSE06": 1121.84, "PBEsol": 1121.49}, "Zn 2p3/2": {"r²SCAN": 1025.85, "HSE06": 1025.97, "PBEsol": 1025.75}, "O 1s": {"r²SCAN": 534.55, "HSE06": 534.54, "PBEsol": 534.64}}, "standard_deviation_of_those_atoms'_levels_in_r²SCAN_eV": {"In": 0.35, "Ga": 0.36, "Zn": 0.21, "O": 0.43}, "electronic_permittivity_in_the_slab's_middle_in_r²SCAN": 4.1, "change_of_the_vacuum_level_from_the_clean_face's_in_r²SCAN_eV": 0.32}, "lines": [{"line": "Sn 3d5/2", "atom": "Sn1", "which_is": "Sn in C4H13N2OSn, bonded to O and 2 N, and to 3 O of the surface", "atoms_like_it_with_itself": 1, "bond_lengths_ang": {"O": [2.01], "N": [2.05, 2.23], "surface O": [2.15, 2.16, 2.22]}, "height_over_the_clean_face's_outermost_heavy_atom_ang": 0.4, "binding_energy_eV": {"r²SCAN": 490.78, "HSE06": 490.9, "PBEsol": 490.59}, "shifts": [{"from": "free Sn(NMe2)4's Sn bonded to 4 N", "eV": {"r²SCAN": -0.7, "HSE06": -0.68, "PBEsol": -0.74}, "initial-state_part_in_r²SCAN_eV": 0.1, "final-state_part_in_r²SCAN_eV": -0.8}], "in_r²SCAN": {"bader_charge_without_and_with_the_hole_e": [2.37, 2.61], "species'_gain_of_bader_electrons_with_the_hole": 0.33, "correction_for_the_hole's_images_already_included_eV": 3.0}}, {"line": "N 1s", "atom": "N2", "which_is": "N in C4H13N2OSn, bonded to 2 C and Sn, and to Ga of the surface", "atoms_like_it_with_itself": 1, "bond_lengths_ang": {"C": [1.47, 1.48], "Sn": [2.23], "surface Ga": [1.96]}, "height_over_the_clean_face's_outermost_heavy_atom_ang": 0.7, "binding_energy_eV": {"r²SCAN": 403.33, "HSE06": 403.4, "PBEsol": 403.52}, "shifts": [{"from": "free Sn(NMe2)4's N bonded to 2 C and Sn", "eV": {"r²SCAN": -0.05, "HSE06": -0.04, "PBEsol": -0.03}, "initial-state_part_in_r²SCAN_eV": 0.93, "final-state_part_in_r²SCAN_eV": -0.98}], "in_r²SCAN": {"bader_charge_without_and_with_the_hole_e": [-1.28, -1.21], "species'_gain_of_bader_electrons_with_the_hole": 0.28, "correction_for_the_hole's_images_already_included_eV": 3.02}}, {"line": "O 1s", "atom": "O3", "which_is": "O in C4H13N2OSn, bonded to H and Sn", "atoms_like_it_with_itself": 1, "bond_lengths_ang": {"H": [0.96], "Sn": [2.01]}, "hydrogen_bonds": ["donated to O, 2.29 Å from the H"], "height_over_the_clean_face's_outermost_heavy_atom_ang": 0.7, "binding_energy_eV": {"r²SCAN": 535.33, "HSE06": 535.32, "PBEsol": 535.35}, "shifts": [{"from": "the substrate's own line", "eV": {"r²SCAN": 0.78, "HSE06": 0.78, "PBEsol": 0.71}, "initial-state_part_in_r²SCAN_eV": -0.43, "final-state_part_in_r²SCAN_eV": 1.21}, {"from": "free H2O's O bonded to 2 H", "eV": {"r²SCAN": -4.57, "HSE06": -4.58, "PBEsol": -4.55}, "initial-state_part_in_r²SCAN_eV": -1.27, "final-state_part_in_r²SCAN_eV": -3.3}], "in_r²SCAN": {"bader_charge_without_and_with_the_hole_e": [-1.27, -0.79], "species'_gain_of_bader_electrons_with_the_hole": 0.19, "correction_for_the_hole's_images_already_included_eV": 2.99}}, {"line": "C 1s", "atom": "C4", "which_is": "C in C4H13N2OSn, bonded to 3 H and N", "atoms_like_it_with_itself": 2, "bond_lengths_ang": {"H": [1.09, 1.1, 1.1], "N": [1.46]}, "height_over_the_clean_face's_outermost_heavy_atom_ang": 3.0, "binding_energy_eV": {"r²SCAN": 289.64, "HSE06": 289.66, "PBEsol": 289.67}, "shifts": [{"from": "free Sn(NMe2)4's C bonded to 3 H and N", "eV": {"r²SCAN": -1.33, "HSE06": -1.33, "PBEsol": -1.27}, "initial-state_part_in_r²SCAN_eV": -0.55, "final-state_part_in_r²SCAN_eV": -0.78}], "in_r²SCAN": {"bader_charge_without_and_with_the_hole_e": [0.32, -0.76], "species'_gain_of_bader_electrons_with_the_hole": 0.16, "range_of_the_like_atoms'_initial-state_shifts_from_this_one_eV": [0.0, 0.11], "correction_for_the_hole's_images_already_included_eV": 3.34}}, {"line": "C 1s", "atom": "C5", "which_is": "C in C4H13N2OSn, bonded to 3 H and N", "atoms_like_it_with_itself": 2, "bond_lengths_ang": {"H": [1.09, 1.09, 1.09], "N": [1.48]}, "height_over_the_clean_face's_outermost_heavy_atom_ang": 1.3, "binding_energy_eV": {"r²SCAN": 290.16, "HSE06": 290.18, "PBEsol": 290.14}, "shifts": [{"from": "free Sn(NMe2)4's C bonded to 3 H and N", "eV": {"r²SCAN": -0.81, "HSE06": -0.8, "PBEsol": -0.81}, "initial-state_part_in_r²SCAN_eV": 0.05, "final-state_part_in_r²SCAN_eV": -0.86}], "in_r²SCAN": {"bader_charge_without_and_with_the_hole_e": [0.3, -0.8], "species'_gain_of_bader_electrons_with_the_hole": 0.16, "range_of_the_like_atoms'_initial-state_shifts_from_this_one_eV": [0.0, 0.13], "correction_for_the_hole's_images_already_included_eV": 3.1}}, {"line": "N 1s", "atom": "N6", "which_is": "N in C4H13N2OSn, bonded to 2 C and Sn", "atoms_like_it_with_itself": 1, "bond_lengths_ang": {"C": [1.45, 1.46], "Sn": [2.05]}, "height_over_the_clean_face's_outermost_heavy_atom_ang": 2.3, "binding_energy_eV": {"r²SCAN": 402.04, "HSE06": 402.09, "PBEsol": 402.28}, "shifts": [{"from": "free Sn(NMe2)4's N bonded to 2 C and Sn", "eV": {"r²SCAN": -1.34, "HSE06": -1.35, "PBEsol": -1.27}, "initial-state_part_in_r²SCAN_eV": -0.47, "final-state_part_in_r²SCAN_eV": -0.87}], "in_r²SCAN": {"bader_charge_without_and_with_the_hole_e": [-1.24, -1.18], "species'_gain_of_bader_electrons_with_the_hole": 0.21, "correction_for_the_hole's_images_already_included_eV": 3.19}}, {"line": "O 1s", "atom": "O7", "which_is": "surface O bonded to Ga and Zn, and to Sn of the species", "atoms_like_it_with_itself": 1, "bond_lengths_ang": {"Ga": [1.84], "Zn": [1.88], "species Sn": [2.16]}, "height_over_the_clean_face's_outermost_heavy_atom_ang": -0.7, "binding_energy_eV": {"r²SCAN": 534.95, "HSE06": 534.92, "PBEsol": 535.1}, "shifts": [{"from": "the substrate's own line", "eV": {"r²SCAN": 0.4, "HSE06": 0.39, "PBEsol": 0.46}, "initial-state_part_in_r²SCAN_eV": 0.09, "final-state_part_in_r²SCAN_eV": 0.31}], "in_r²SCAN": {"bader_charge_without_and_with_the_hole_e": [-1.25, -0.78], "correction_for_the_hole's_images_already_included_eV": 2.85}}, {"line": "Ga 2p3/2", "atom": "Ga8", "which_is": "surface Ga bonded to 3 O, and to N of the species", "atoms_like_it_with_itself": 1, "bond_lengths_ang": {"O": [1.83, 1.86, 1.86], "species N": [1.96]}, "height_over_the_clean_face's_outermost_heavy_atom_ang": -1.3, "binding_energy_eV": {"r²SCAN": 1122.03, "HSE06": 1122.15, "PBEsol": 1121.85}, "shifts": [{"from": "the substrate's own line", "eV": {"r²SCAN": 0.32, "HSE06": 0.31, "PBEsol": 0.36}, "initial-state_part_in_r²SCAN_eV": 0.13, "final-state_part_in_r²SCAN_eV": 0.19}], "in_r²SCAN": {"bader_charge_without_and_with_the_hole_e": [1.84, 2.21], "correction_for_the_hole's_images_already_included_eV": 2.83}}, {"line": "O 1s", "atom": "O9", "which_is": "surface O bonded to 2 Ga, and to Sn of the species", "atoms_like_it_with_itself": 1, "bond_lengths_ang": {"Ga": [1.8, 1.86], "species Sn": [2.22]}, "height_over_the_clean_face's_outermost_heavy_atom_ang": -1.6, "binding_energy_eV": {"r²SCAN": 535.16, "HSE06": 535.16, "PBEsol": 535.24}, "shifts": [{"from": "the substrate's own line", "eV": {"r²SCAN": 0.61, "HSE06": 0.63, "PBEsol": 0.6}, "initial-state_part_in_r²SCAN_eV": 0.2, "final-state_part_in_r²SCAN_eV": 0.41}], "in_r²SCAN": {"bader_charge_without_and_with_the_hole_e": [-1.29, -0.79], "correction_for_the_hole's_images_already_included_eV": 2.8}}, {"line": "O 1s", "atom": "O10", "which_is": "surface O bonded to Ga and In, and to Sn of the species", "atoms_like_it_with_itself": 1, "bond_lengths_ang": {"Ga": [1.88], "In": [2.04], "species Sn": [2.15]}, "height_over_the_clean_face's_outermost_heavy_atom_ang": -0.3, "binding_energy_eV": {"r²SCAN": 534.91, "HSE06": 534.91, "PBEsol": 535.03}, "shifts": [{"from": "the substrate's own line", "eV": {"r²SCAN": 0.36, "HSE06": 0.37, "PBEsol": 0.39}, "initial-state_part_in_r²SCAN_eV": 0.13, "final-state_part_in_r²SCAN_eV": 0.23}], "in_r²SCAN": {"bader_charge_without_and_with_the_hole_e": [-1.26, -0.78], "correction_for_the_hole's_images_already_included_eV": 2.85}}], "agreement_of_the_functionals": {"shifts_whose_sign_they_agree_on": 10, "shifts_whose_sign_they_disagree_on": 0, "other_shifts_within_0.1_eV_of_zero_in_one_or_more": 1, "their_mean_span": "0.05 eV, or 4% of the shifts' mean size"}, "clean_face's_top_atoms'_binding_energies_in_r²SCAN_eV": ["O bonded to H, Ga and In, 2.7 Å deep: 535.99", "O bonded to H, Ga and In, 0.3 Å deep: 537.20", "Ga bonded to 4 O, 2.0 Å deep: 1121.90", "Ga bonded to 4 O, 2.5 Å deep: 1122.23", "O bonded to H and Ga, 0.0 Å deep: 536.09", "O bonded to H and Ga, 0.4 Å deep: 536.46", "O bonded to H and 2 Zn, 1.8 Å deep: 536.45", "O bonded to H, In and Zn, 0.5 Å deep: 535.83", "Ga bonded to 5 O, 1.8 Å deep: 1122.26"], "structure": {"about": "In Å, with z along the outward normal. The atoms with lines are numbered, and the rest of the species and the slab's nearest atoms follow.", "cell_ang": [[10.829, 0.0, 0.0], [0.318, 10.751, 0.0], [0.0, 0.0, 26.0]], "atoms": ["Sn1 0.00 0.00 0.00", "N2 -1.94 1.06 0.24", "O3 -0.75 -1.84 0.30", "C4 1.26 -0.61 2.60", "C5 -2.93 0.18 0.90", "N6 0.70 0.51 1.86", "O7 0.87 1.62 -1.14", "Ga8 -2.30 1.19 -1.69", "O9 -0.98 -0.09 -2.00", "O10 1.85 -0.79 -0.76", "C -1.84 2.32 1.00", "H -1.06 2.95 0.56", "H -1.55 2.11 2.03", "H -2.78 2.87 0.98", "H -3.90 0.68 0.95", "H -3.02 -0.75 0.35", "H -2.59 -0.06 1.92", "C 1.57 1.67 1.94", "H 1.34 -0.35 3.66", "H 0.62 -1.49 2.52", "H 2.27 -0.89 2.26", "H 1.68 1.96 2.99", "H 1.15 2.51 1.39", "H 2.58 1.48 1.54", "H -0.25 -2.44 -0.27", "Ga -1.32 -1.64 -2.85", "O -4.00 0.61 -2.00", "Ga 1.95 0.51 -2.12", "O -1.66 2.83 -2.27", "Zn 0.23 3.29 -1.73", "In 2.60 -2.39 -1.77", "H -0.94 -5.73 0.04", "O 0.04 -2.88 -2.50", "H -4.38 0.98 -2.81", "O -0.27 -5.81 -0.64", "O 2.14 -0.68 -3.55", "O -3.98 4.53 -1.02", "H 4.77 -0.83 -1.20", "Zn -0.45 -4.69 -2.24", "H 1.86 -4.57 -0.26", "O 3.48 1.36 -2.64", "O -0.76 -1.54 -4.65", "O -2.48 0.85 -4.72", "O -3.10 -2.12 -2.92", "O 4.70 -1.66 -1.69", "H 3.67 2.30 -2.36", "Ga -2.81 4.30 -2.39", "H -3.97 5.42 -0.68", "O 2.49 -4.32 -0.94"]}, "run_times": ["the ground state of a slab in VASP, in PBEsol and then r²SCAN and then HSE06, with its answer to a field (125 atoms): 1,728 s on 16 vCPUs (Intel Xeon).", "a core hole of a slab in VASP, in PBEsol and then r²SCAN and then HSE06, 10 runs (125 atoms): 1,231 to 1,602 s each on 16 vCPUs (AMD EPYC, Intel Xeon)."]}